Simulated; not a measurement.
{"formula": "Sr2ZnRhO6", "space_group": "P2_1/c", "property": "band gap and magnetic moments under pressure", "method": {"name": "r²SCAN, from cells of slightly less and more volume with the shape and atoms relaxed, at 0 K", "program": "dft", "known_error": "In our tests of r²SCAN on nine mostly stiff crystals without moments, the gap's dE/d ln V was on average 1.0 eV from the measured one and its dE/dP 7 meV per GPa, though a soft crystal's error per GPa can be many times that, and those tests say nothing of a magnet's slopes."}, "notes": ["The remaining notes are on the crystal's structure and ground state.", "r²SCAN can choose the wrong magnetic order, or give one to a crystal that really has none."], "caution": "Some of these results are doubtful; see the notes after them.", "structure": {"cell": {"a": 5.596, "b": 5.562, "c": 9.65, "beta": 125.36}, "sites": [["Sr", "4e", 0.2528, 0.0212, 0.7498], ["Zn", "2a", 0, 0, 0], ["Rh", "2d", 0.5, 0, 0.5], ["O", "4e", 0.2047, 0.0048, 0.2582], ["O", "4e", 0.2622, 0.7168, 0.0281], ["O", "4e", 0.3124, 0.2314, 0.0275]], "relaxed_in": "r²SCAN", "starting_structure": "a calculated one from the Alexandria database"}, "values": {"gap_slope_with_pressure_meV_per_GPa": 4.4, "gap_slope_with_log_volume_eV": -0.63, "least_direct_gap_slope_with_log_volume_eV": -0.63, "log_moment_slope_with_log_volume": 0.16, "hydrostatic_bulk_modulus_GPa": 144}, "ground_state": {"method": "r²SCAN", "program": "dft", "energy_above_hull_meV_per_atom": 0, "band_gap_eV": 0.49, "magnetic_order": "antiferromagnetic"}, "notes_on_the_results": {"notes": ["With 2% less and more volume (steps of 0.02 in ln V), and the shape and atoms relaxed, in the same magnetic order, the pressure changes by +3.02 and −2.74 GPa, which is a bulk modulus of 144 GPa. Each 1% of volume changes a by 0.27%, b by 0.38% and c by 0.32%, and the angles too.", "The r²SCAN gap changes by +13 meV when squeezed and by −12 meV when stretched, so dE/d ln V is −0.63 eV and dE/dP is 4.4 meV per GPa.", "The gap stays direct, so the least direct gap has nearly the same slope.", "The integral of the spin density's size, which is 0.29 μB per atom, changes by −0.32% when squeezed and by +0.32% when stretched, so d ln m/d ln V is 0.16.", "A slope of under 1 eV in the volume is within the method's error, so even its sign is unsure.", "The remaining notes are on the crystal's structure and ground state.", "Without a U, the gap in r²SCAN of a compound with moments on an open d shell can be several times too narrow.", "The ground state leaves out spin–orbit coupling, which is strong on Rh, and can change or remove the moments, and with them the order and any gap."]}, "run_times": {"this_property": ["r²SCAN relaxation in a fixed cell, 9 runs (40 atoms, 96 k-points, spin-polarised): from 70 s (3 steps) to 2.1 min (5 steps) on 16 vCPUs (AMD EPYC), summing to 15 min.", "r²SCAN single point with band energies, 3 runs (40 atoms, 96 k-points, bands at 55 k-points, spin-polarised): 46 to 72 s each on 16 vCPUs (AMD EPYC), summing to 3.1 min.", "Together these used 4.7 vCPU-hours."]}}